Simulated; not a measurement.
{"series": "Ions by the loss of F from GeFₙCl, in the gas", "what_changes": "the number of F ligands, n", "about": "These values are gathered from the members' own records, and the series may have further members that aren't given here. A pair of members is compared in the methods that have both. The methods disagree on it if two put it in opposite orders, each by more than any stated margin, and it's otherwise too close to tell if one is within that margin. Signs are counted likewise. A percentage is null where the mean size is within the margin. Agreement between methods doesn't show that they're right.", "quantities": [{"quantity": "the threshold at 0 K of dissociative attachment, with the electron on what is lost, in eV", "methods_and_checks": ["A threshold is the least energy that an electron has to bring for the parts at rest, with no barrier or resonance calculated, and a negative one means that the step gives out energy. Single points in PySCF, in a triple-zeta basis with diffuse functions (quadruple zeta for CCSD(T)), on ωB97X-D3(BJ) structures, with a shared spin–orbit shift and, unless the value is vertical, zero-point energy. A member may never have been made. Each ion has the lowest form that any start reached. Other isomers weren't searched for, and may lie lower. Thresholds of attachment aren't checked against measurements."], "members": [{"member": "e⁻ + GeFCl → GeCl + F⁻", "ωB97M-V": 2.1, "PBE0-D3(BJ)": 2.08, "r²SCAN-D4": 2.16, "B2GP-PLYP-D3(BJ)": 2.07, "CCSD(T)": 2.1}, {"member": "e⁻ + GeF2Cl → GeFCl + F⁻", "ωB97M-V": -0.37, "PBE0-D3(BJ)": -0.2, "r²SCAN-D4": -0.06, "B2GP-PLYP-D3(BJ)": -0.32, "CCSD(T)": -0.3}, {"member": "e⁻ + GeF3Cl → GeF2Cl + F⁻", "ωB97M-V": 1.83, "PBE0-D3(BJ)": 1.82, "r²SCAN-D4": 1.83, "B2GP-PLYP-D3(BJ)": 1.87, "CCSD(T)": 2.03}], "agreement": {"margin": 0.05, "all methods": {"on_each_member's_sign": {"agree": 3, "disagree": 0}, "on_each_pair's_order": {"agree": 3, "disagree": 0}}, "PBE0-D3(BJ) against ωB97M-V": {"on_each_member's_sign": {"agree": 3, "disagree": 0}, "on_each_pair's_order": {"agree": 3, "disagree": 0}, "mean_difference": 0.0467, "mean_absolute_difference_as_percent_of_the_mean_size": 4.7, "mean_absolute_difference_in_changes_between_members_as_percent_of_their_mean_size": 7.7}, "r²SCAN-D4 against ωB97M-V": {"on_each_member's_sign": {"agree": 3, "disagree": 0}, "on_each_pair's_order": {"agree": 3, "disagree": 0}, "mean_difference": 0.123, "mean_absolute_difference_as_percent_of_the_mean_size": 8.6, "mean_absolute_difference_in_changes_between_members_as_percent_of_their_mean_size": 12.6}, "B2GP-PLYP-D3(BJ) against ωB97M-V": {"on_each_member's_sign": {"agree": 3, "disagree": 0}, "on_each_pair's_order": {"agree": 3, "disagree": 0}, "mean_difference": 0.02, "mean_absolute_difference_as_percent_of_the_mean_size": 2.8, "mean_absolute_difference_in_changes_between_members_as_percent_of_their_mean_size": 3.2}, "CCSD(T) against ωB97M-V": {"on_each_member's_sign": {"agree": 3, "disagree": 0}, "on_each_pair's_order": {"agree": 3, "disagree": 0}, "mean_difference": 0.09, "mean_absolute_difference_as_percent_of_the_mean_size": 6.3, "mean_absolute_difference_in_changes_between_members_as_percent_of_their_mean_size": 8.1}}}, {"quantity": "the threshold at 0 K of dissociative ionisation, in eV", "methods_and_checks": ["A threshold is the least energy that an electron has to bring for the parts at rest, with no barrier or resonance calculated, and a negative one means that the step gives out energy. Single points in PySCF, in a triple-zeta basis with diffuse functions (quadruple zeta for CCSD(T)), on ωB97X-D3(BJ) structures, with a shared spin–orbit shift and, unless the value is vertical, zero-point energy. A member may never have been made. Each ion has the lowest form that any start reached. Other isomers weren't searched for, and may lie lower. The check that follows covers only the members that are marked as within it. On 16 measured thresholds of dissociative ionisation (of halomethanes, three hydrides and three carbonyls), ωB97M-V is off by a mean of 0.25 eV (2.1%), which passes the limit of 3% that was set beforehand, as do its trends."], "members": [{"member": "e⁻ + GeFCl → GeCl⁺ + F + 2 e⁻", "ωB97M-V": 12.75, "PBE0-D3(BJ)": 12.72, "r²SCAN-D4": 12.92, "B2GP-PLYP-D3(BJ)": 12.76, "CCSD(T)": 12.82}, {"member": "e⁻ + GeF2Cl → GeFCl⁺ + F + 2 e⁻", "ωB97M-V": 13.69, "PBE0-D3(BJ)": 13.64, "r²SCAN-D4": 13.81, "B2GP-PLYP-D3(BJ)": 13.72, "CCSD(T)": 13.81}, {"member": "e⁻ + GeF3Cl → GeF2Cl⁺ + F + 2 e⁻", "ωB97M-V": 14.58, "PBE0-D3(BJ)": 14.49, "r²SCAN-D4": 14.63, "B2GP-PLYP-D3(BJ)": 14.61, "CCSD(T)": 14.71}], "agreement": {"margin": 0.05, "all methods": {"on_each_member's_sign": {"agree": 3, "disagree": 0}, "on_each_pair's_order": {"agree": 3, "disagree": 0}}, "PBE0-D3(BJ) against ωB97M-V": {"on_each_member's_sign": {"agree": 3, "disagree": 0}, "on_each_pair's_order": {"agree": 3, "disagree": 0}, "mean_difference": -0.0567, "mean_absolute_difference_as_percent_of_the_mean_size": 0.4, "mean_absolute_difference_in_changes_between_members_as_percent_of_their_mean_size": 3.3}, "r²SCAN-D4 against ωB97M-V": {"on_each_member's_sign": {"agree": 3, "disagree": 0}, "on_each_pair's_order": {"agree": 3, "disagree": 0}, "mean_difference": 0.113, "mean_absolute_difference_as_percent_of_the_mean_size": 0.8, "mean_absolute_difference_in_changes_between_members_as_percent_of_their_mean_size": 6.6}, "B2GP-PLYP-D3(BJ) against ωB97M-V": {"on_each_member's_sign": {"agree": 3, "disagree": 0}, "on_each_pair's_order": {"agree": 3, "disagree": 0}, "mean_difference": 0.0233, "mean_absolute_difference_as_percent_of_the_mean_size": 0.2, "mean_absolute_difference_in_changes_between_members_as_percent_of_their_mean_size": 1.1}, "CCSD(T) against ωB97M-V": {"on_each_member's_sign": {"agree": 3, "disagree": 0}, "on_each_pair's_order": {"agree": 3, "disagree": 0}, "mean_difference": 0.107, "mean_absolute_difference_as_percent_of_the_mean_size": 0.8, "mean_absolute_difference_in_changes_between_members_as_percent_of_their_mean_size": 3.3}}}, {"quantity": "the threshold at 0 K of dissociative attachment, with the electron on what remains, in eV", "methods_and_checks": ["A threshold is the least energy that an electron has to bring for the parts at rest, with no barrier or resonance calculated, and a negative one means that the step gives out energy. Single points in PySCF, in a triple-zeta basis with diffuse functions (quadruple zeta for CCSD(T)), on ωB97X-D3(BJ) structures, with a shared spin–orbit shift and, unless the value is vertical, zero-point energy. A member may never have been made. Each ion has the lowest form that any start reached. Other isomers weren't searched for, and may lie lower. Thresholds of attachment aren't checked against measurements."], "members": [{"member": "e⁻ + GeFCl → GeCl⁻ + F", "ωB97M-V": 4.21, "PBE0-D3(BJ)": 3.98, "r²SCAN-D4": 4.05, "B2GP-PLYP-D3(BJ)": 4.18, "CCSD(T)": 4.15}, {"member": "e⁻ + GeF2Cl → GeFCl⁻ + F", "ωB97M-V": 1.88, "PBE0-D3(BJ)": 1.85, "r²SCAN-D4": 2.01, "B2GP-PLYP-D3(BJ)": 1.94, "CCSD(T)": 1.95}, {"member": "e⁻ + GeF3Cl → GeF2Cl⁻ + F", "ωB97M-V": 1.32, "PBE0-D3(BJ)": 1.34, "r²SCAN-D4": 1.46, "B2GP-PLYP-D3(BJ)": 1.45, "CCSD(T)": 1.56}], "agreement": {"margin": 0.05, "all methods": {"on_each_member's_sign": {"agree": 3, "disagree": 0}, "on_each_pair's_order": {"agree": 3, "disagree": 0}}, "PBE0-D3(BJ) against ωB97M-V": {"on_each_member's_sign": {"agree": 3, "disagree": 0}, "on_each_pair's_order": {"agree": 3, "disagree": 0}, "mean_difference": -0.08, "mean_absolute_difference_as_percent_of_the_mean_size": 3.8, "mean_absolute_difference_in_changes_between_members_as_percent_of_their_mean_size": 8.7}, "r²SCAN-D4 against ωB97M-V": {"on_each_member's_sign": {"agree": 3, "disagree": 0}, "on_each_pair's_order": {"agree": 3, "disagree": 0}, "mean_difference": 0.0367, "mean_absolute_difference_as_percent_of_the_mean_size": 5.8, "mean_absolute_difference_in_changes_between_members_as_percent_of_their_mean_size": 10.4}, "B2GP-PLYP-D3(BJ) against ωB97M-V": {"on_each_member's_sign": {"agree": 3, "disagree": 0}, "on_each_pair's_order": {"agree": 3, "disagree": 0}, "mean_difference": 0.0533, "mean_absolute_difference_as_percent_of_the_mean_size": 3.0, "mean_absolute_difference_in_changes_between_members_as_percent_of_their_mean_size": 5.5}, "CCSD(T) against ωB97M-V": {"on_each_member's_sign": {"agree": 3, "disagree": 0}, "on_each_pair's_order": {"agree": 3, "disagree": 0}, "mean_difference": 0.0833, "mean_absolute_difference_as_percent_of_the_mean_size": 5.0, "mean_absolute_difference_in_changes_between_members_as_percent_of_their_mean_size": 10.4}}}]}